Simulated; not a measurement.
{"material": "amorphous SiO₂/largely crystalline HfO₂ with an oxide layer of 75% Li and 25% Th", "family": "dipole layers between amorphous silica and largely crystalline hafnia", "design": {"dopant": "Th", "codopant": "Li", "share": 75}, "added_cations_1e14_per_cm2": {"Li": 5.44, "Th": 1.81}, "method": "Learned potentials made this structure. NEP89 quenched the two films, and PET-MAD relaxed them, and then, with every mass set to 25 u, melted the middle of the stack at 5000 K, held it at 3200 K for 4.5 ps, cooled it to 1400 K in 9 ps and then to 100 K, and relaxed it. r²SCAN at 500 eV (PAW, Γ point, dipole correction) then relaxed it for up to 12 steps, towards 0.12 eV/Å. Atoms tagged 0 stayed where the potentials put them, and those tagged 2 moved as one body. The undoped stacks' and crystalline oxides' values were calculated beforehand in the DFT code, with the same PAW files. A threshold shift is the vacuum step of a blank, which is the same stack with a layer of HfO₂, less this stack's.", "check_against_measurements": "This method missed its check: for six elements, differences between mean shifts were 0.32 V off, where 0.25 was allowed and predicting no change gives 0.44. That supports a large change's direction, and not its size. The other quantities are unchecked. No measured shift was compared for Li. No measured shift was compared for Th.", "limits": "There is no silicon channel, gate metal or fixed charge, and the layer was put at the interface by hand. The potentials have no explicit long-range electrostatics. PET-MAD's energies favour large dipoles more than r²SCAN's do, so it probably exaggerates differences between layers. The slab's free faces can set its gap. The melt's height is fixed by an assumed volume for each oxide, which the added thickness mostly repeats.", "note": "This is one small glass. Its step scatters from glass to glass by 0.6 to 1.2 V, depending on the layer, so only the mean of many is a prediction. A state's shares are as the DFT code divides it among the atoms, and another division would give other shares.", "zero_of_the_shifts": "The blank only adds HfO₂ to HfO₂, which should shift nothing, yet its vacuum step lies 0.26 ± 0.05 V from that of the stack with no layer, for an unknown cause. So the zero of these shifts is unsure by about that much, and those from the blank were mostly more negative than the measured ones.", "threshold_shift_of_all_cells_V": {"mean": -0.895, "standard_error": 0.072, "cells": 128, "mean_from_the_stack_with_no_layer": -0.631}, "r2SCAN": {"vacuum_step_hafnia_less_silica_eV": -0.238, "slab_gap_eV": 3.473, "highest_filled_state_shares": {"O": 0.96, "Si": 0.0, "Hf": 0.04, "Li": 0.0, "Th": 0.0}, "lowest_empty_state_shares": {"O": 0.41, "Si": 0.03, "Hf": 0.17, "Li": 0.02, "Th": 0.37}, "threshold_shift_V": -0.864, "largest_force_left_eV_per_angstrom": 0.285, "dopants": {"Li": {"effective_coordination_number": 2.95, "oxygen_bond_angstrom": 1.948, "share_of_its_oxygens_on_Si": 0.68, "share_of_its_oxygens_on_Hf": 0.53}, "Th": {"effective_coordination_number": 5.55, "oxygen_bond_angstrom": 2.377, "share_of_its_oxygens_on_Si": 0.45, "share_of_its_oxygens_on_Hf": 0.64}}, "Si_O_Si_bridges": 39, "oxygens_on_one_Si": 18, "O_O_bonds": 0}, "structure_from_the_learned_potentials": {"cell_angstrom": [10.5, 10.5, 28.0], "elements": "O Si O Si O O Si Si O Si O Si O O O O Si O O O O Si Si O O O Si O O O O O Si O O O O Si O O O O Si O O Si Si Si O O O Si O O Si O O O O O O Si Si O O O O O Si Si Si Si O O O O O Hf O Hf O Hf O O O O Hf O O O Hf O O O Hf Hf O O O O O Hf O O O Hf O O O O O Hf Hf Hf Hf Hf Hf O O Hf O O O O Hf Hf O Hf O O Hf O Hf O O O O Hf Hf Hf O O O O O O Li O O Li Li O Th O O Th Li Li Li", "tags": "110001111000001110101000011001101010100010010100000011001001111111111100121211121111221212211211111221221222122112122122212212122222111122121211111111111111111", "positions_angstrom": [[0.505, 2.236, 11.814], [6.557, 3.552, 10.929], [5.775, 4.204, 5.585], [0.482, 7.724, 6.228], [7.397, 4.171, 7.595], [2.764, 3.373, 9.915], [3.713, 2.144, 10.509], [5.254, 9.99, 17.545], [7.067, 3.365, 12.448], [7.151, 4.893, 6.148], [1.87, 5.605, 8.463], [2.647, 4.184, 8.474], [4.549, 8.046, 6.486], [10.038, 4.964, 7.459], [7.351, 2.787, 9.699], [8.981, 6.572, 14.232], [6.358, 6.574, 9.861], [0.224, 9.252, 5.684], [7.708, 7.506, 9.641], [6.677, 8.81, 7.599], [6.803, 5.116, 10.418], [1.114, 0.074, 6.136], [10.056, 5.0, 5.828], [2.691, 8.866, 8.389], [0.391, 0.531, 7.504], [2.732, 4.45, 15.616], [2.964, 3.203, 14.616], [0.072, 7.45, 7.804], [1.223, 1.496, 5.355], [10.046, 5.79, 9.852], [3.455, 1.397, 11.95], [8.544, 4.627, 5.324], [2.865, 9.98, 9.627], [0.797, 4.043, 5.348], [4.5, 2.749, 14.368], [3.434, 2.932, 5.639], [6.91, 9.995, 10.036], [5.918, 7.465, 7.117], [4.088, 4.281, 7.738], [10.306, 6.548, 5.346], [6.902, 8.077, 15.319], [8.363, 1.619, 7.689], [0.286, 5.98, 8.484], [2.236, 3.721, 13.215], [2.669, 10.062, 6.19], [9.895, 9.318, 12.828], [9.507, 0.617, 8.312], [7.537, 9.067, 8.944], [5.611, 6.534, 8.409], [2.092, 7.518, 6.176], [8.942, 9.605, 8.416], [4.738, 3.371, 6.542], [10.406, 4.915, 12.531], [9.864, 1.455, 9.65], [7.131, 2.637, 8.079], [1.788, 3.089, 7.601], [8.321, 9.345, 13.261], [5.706, 2.26, 7.312], [6.842, 6.506, 6.18], [10.285, 7.758, 12.364], [3.706, 0.882, 9.416], [0.637, 3.482, 12.887], [4.28, 8.064, 11.751], [5.443, 7.208, 11.013], [3.229, 7.055, 12.433], [3.513, 9.079, 10.781], [5.081, 2.974, 10.726], [1.469, 0.052, 10.262], [0.257, 0.93, 10.864], [10.298, 6.368, 13.337], [1.808, 2.898, 5.964], [3.081, 8.616, 6.824], [0.026, 2.979, 14.307], [1.955, 8.905, 22.672], [8.94, 5.084, 18.974], [5.455, 8.903, 22.668], [6.704, 10.392, 16.937], [2.844, 8.586, 16.872], [7.206, 6.658, 17.429], [3.706, 2.506, 22.234], [9.281, 9.215, 16.14], [2.224, 1.234, 17.497], [10.261, 5.909, 16.642], [3.187, 8.493, 14.898], [3.708, 3.975, 20.843], [7.207, 3.974, 20.852], [3.684, 4.677, 17.826], [1.964, 6.462, 22.617], [1.368, 9.993, 16.379], [0.205, 3.978, 20.856], [7.204, 2.501, 22.239], [3.364, 2.776, 17.841], [5.526, 0.122, 18.998], [8.954, 6.461, 22.624], [3.089, 6.53, 14.331], [0.203, 6.181, 18.545], [3.923, 0.051, 16.783], [6.083, 0.647, 14.339], [1.954, 5.18, 18.836], [1.959, 3.654, 22.664], [7.209, 1.249, 20.653], [7.61, 9.999, 15.042], [3.713, 6.503, 20.658], [0.197, 1.252, 20.658], [3.479, 6.597, 16.622], [5.458, 5.092, 21.14], [0.203, 9.224, 20.858], [7.208, 6.502, 20.662], [0.382, 10.115, 13.813], [3.704, 9.223, 20.852], [8.953, 3.653, 22.672], [8.775, 7.159, 16.187], [0.108, 1.139, 15.189], [3.706, 7.754, 22.245], [0.009, 9.486, 17.946], [0.205, 7.757, 22.252], [8.955, 5.094, 21.148], [1.369, 7.882, 18.006], [5.456, 1.21, 22.604], [7.205, 7.754, 22.248], [3.704, 1.248, 20.652], [1.783, 10.389, 18.882], [7.207, 9.221, 20.854], [5.456, 6.459, 22.618], [5.538, 6.763, 16.211], [0.204, 2.506, 22.242], [0.32, 1.658, 17.103], [5.456, 10.337, 21.135], [0.207, 6.504, 20.666], [8.953, 8.905, 22.676], [1.954, 10.341, 21.141], [5.452, 3.651, 22.665], [7.185, 4.638, 17.947], [4.909, 8.42, 17.518], [7.875, 4.55, 15.907], [1.092, 6.349, 14.29], [1.953, 1.214, 22.609], [8.953, 10.341, 21.142], [7.357, 1.029, 18.612], [1.958, 5.094, 21.142], [7.182, 2.653, 17.633], [8.951, 1.21, 22.615], [2.293, 1.744, 15.116], [9.386, 7.813, 18.288], [9.783, 10.278, 11.507], [5.437, 4.743, 16.545], [0.699, 4.764, 15.559], [5.031, 9.002, 12.854], [8.578, 1.298, 15.116], [9.438, 7.293, 10.562], [8.76, 4.538, 9.274], [8.994, 0.004, 18.925], [6.84, 3.126, 14.748], [5.114, 6.285, 14.334], [5.403, 4.934, 18.974], [3.986, 0.284, 13.781], [7.687, 7.523, 19.155], [6.388, 7.559, 13.501], [7.649, 10.352, 11.592]]}, "structure_after_r2SCAN": {"cell_angstrom": [10.5, 10.5, 28.0], "elements": "O Si O Si O O Si Si O Si O Si O O O O Si O O O O Si Si O O O Si O O O O O Si O O O O Si O O O O Si O O Si Si Si O O O Si O O Si O O O O O O Si Si O O O O O Si Si Si Si O O O O O Hf O Hf O Hf O O O O Hf O O O Hf O O O Hf Hf O O O O O Hf O O O Hf O O O O O Hf Hf Hf Hf Hf Hf O O Hf O O O O Hf Hf O Hf O O Hf O Hf O O O O Hf Hf Hf O O O O O O Li O O Li Li O Th O O Th Li Li Li", "tags": "110001111000001110101000011001101010100010010100000011001001111111111100121211121111221212211211111221221222122112122122212212122222111122121211111111111111111", "positions_angstrom": [[0.46, 2.042, 11.848], [6.523, 3.506, 10.918], [5.775, 4.204, 5.585], [0.482, 7.724, 6.228], [7.397, 4.171, 7.595], [2.708, 3.428, 9.931], [3.655, 2.173, 10.458], [4.964, 9.734, 17.424], [6.949, 3.238, 12.445], [7.151, 4.893, 6.148], [1.87, 5.605, 8.463], [2.647, 4.184, 8.474], [4.549, 8.046, 6.486], [10.038, 4.964, 7.459], [7.353, 2.762, 9.698], [8.79, 6.359, 14.068], [6.384, 6.534, 9.848], [0.224, 9.252, 5.684], [7.704, 7.505, 9.635], [6.677, 8.81, 7.599], [6.842, 5.078, 10.414], [1.114, 0.074, 6.136], [10.056, 5.0, 5.828], [2.691, 8.866, 8.389], [0.391, 0.531, 7.504], [2.442, 4.0, 15.763], [2.789, 2.989, 14.579], [0.072, 7.45, 7.804], [1.223, 1.496, 5.355], [10.045, 5.816, 9.853], [3.39, 1.408, 11.863], [8.544, 4.627, 5.324], [2.868, 10.012, 9.585], [0.797, 4.043, 5.348], [4.351, 2.605, 14.343], [3.434, 2.932, 5.639], [6.874, 9.996, 10.01], [5.918, 7.465, 7.117], [4.088, 4.281, 7.738], [10.306, 6.548, 5.346], [6.663, 7.797, 15.204], [8.363, 1.619, 7.689], [0.286, 5.98, 8.484], [2.09, 3.644, 13.22], [2.669, 10.062, 6.19], [9.734, 9.158, 12.779], [9.507, 0.617, 8.312], [7.537, 9.067, 8.944], [5.611, 6.534, 8.409], [2.092, 7.518, 6.176], [8.942, 9.605, 8.416], [4.738, 3.371, 6.542], [10.257, 4.733, 12.407], [9.885, 1.395, 9.666], [7.131, 2.637, 8.079], [1.788, 3.089, 7.601], [8.15, 9.18, 13.168], [5.706, 2.26, 7.312], [6.842, 6.506, 6.18], [10.162, 7.61, 12.31], [3.577, 0.965, 9.302], [0.506, 3.34, 12.858], [4.288, 8.07, 11.622], [5.433, 7.112, 11.003], [3.058, 7.166, 12.142], [3.752, 9.222, 10.656], [5.044, 2.988, 10.597], [1.459, -0.101, 10.313], [0.21, 0.762, 10.877], [10.138, 6.18, 13.225], [1.808, 2.898, 5.964], [3.081, 8.616, 6.824], [-0.164, 2.846, 14.25], [1.645, 8.607, 22.542], [8.662, 4.775, 18.84], [5.145, 8.605, 22.538], [6.406, 10.153, 16.811], [2.524, 8.387, 16.684], [6.827, 6.445, 17.409], [3.396, 2.208, 22.104], [9.021, 8.873, 16.082], [1.982, 0.995, 17.583], [10.051, 5.616, 16.504], [2.879, 8.512, 14.677], [3.398, 3.677, 20.713], [6.897, 3.676, 20.722], [3.374, 4.325, 17.703], [1.654, 6.164, 22.486], [1.034, 9.874, 16.359], [-0.105, 3.68, 20.725], [6.894, 2.203, 22.108], [3.27, 2.442, 17.888], [5.252, -0.155, 18.878], [8.644, 6.163, 22.493], [2.879, 6.612, 14.02], [-0.068, 5.868, 18.419], [3.635, -0.158, 16.699], [5.997, 0.548, 14.288], [1.681, 4.874, 18.712], [1.649, 3.356, 22.534], [6.899, 0.951, 20.522], [7.474, 9.709, 15.014], [3.403, 6.206, 20.528], [-0.113, 0.954, 20.527], [3.156, 6.449, 16.272], [5.148, 4.795, 21.01], [-0.107, 8.926, 20.728], [6.898, 6.204, 20.531], [0.175, 9.942, 13.797], [3.394, 8.926, 20.721], [8.643, 3.355, 22.542], [8.444, 6.67, 16.072], [-0.021, 1.003, 15.161], [3.396, 7.457, 22.114], [-0.336, 9.123, 17.87], [-0.105, 7.459, 22.121], [8.645, 4.796, 21.018], [1.082, 7.594, 17.808], [5.146, 0.912, 22.474], [6.895, 7.456, 22.118], [3.394, 0.951, 20.522], [1.456, 10.069, 18.832], [6.897, 8.923, 20.724], [5.146, 6.162, 22.487], [5.236, 6.491, 16.069], [-0.106, 2.208, 22.112], [0.293, 1.735, 16.976], [5.146, 10.039, 21.005], [-0.103, 6.206, 20.536], [8.643, 8.607, 22.546], [1.644, 10.043, 21.011], [5.142, 3.354, 22.534], [6.858, 4.44, 17.92], [4.583, 8.174, 17.352], [7.597, 4.592, 15.85], [0.946, 6.143, 14.17], [1.643, 0.916, 22.478], [8.643, 10.043, 21.012], [7.053, 0.82, 18.473], [1.648, 4.796, 21.012], [6.927, 2.443, 17.424], [8.641, 0.913, 22.485], [2.138, 1.477, 14.844], [9.083, 7.461, 18.222], [9.711, 10.087, 11.431], [5.143, 4.503, 16.426], [0.546, 4.456, 15.51], [5.015, 8.868, 12.836], [8.439, 1.045, 15.176], [9.498, 7.401, 10.461], [8.745, 4.557, 9.403], [8.66, -0.254, 18.758], [6.676, 2.87, 14.779], [4.819, 6.125, 14.142], [5.088, 4.652, 18.869], [3.895, 0.192, 13.682], [7.35, 7.314, 19.059], [6.243, 7.321, 13.388], [7.384, 10.202, 11.676]]}, "run_times": ["melt and quench of 2 cells with the learned potential PET-MAD, 64 runs (159 atoms): 2,558 to 6,768 s each on 4 vCPUs (AMD EPYC, Intel Xeon).", "r²SCAN relaxation, 128 runs (159 atoms): 116 to 1,027 s each on 16 vCPUs (AMD EPYC, Intel Xeon).", "HSE06 single point, 4 runs (159 atoms): 545 to 753 s each on 16 vCPUs (Intel Xeon)."]}